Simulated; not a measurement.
{"formula": "CH3NH3C4H5O6", "space_group": "P1", "property": "spin–orbit splittings at the band edges", "method": {"name": "r²SCAN with spin–orbit coupling", "program": "dft", "known_error": "In our tests on 11 semiconductors with no atom heavier than tellurium, r²SCAN's split-off energies were typically 5% under the measured ones (in Carrier and Wei, arXiv:cond-mat/0403409), while its gaps are usually too narrow, and its spin splittings have had only one test against measurement (Sakano et al., arXiv:1205.3005)."}, "notes": ["The bands, and so the gap, were made self-consistent with spin–orbit coupling, with no atom moved.", "Coordinates of k are in the reciprocal axes of the conventional cell.", "The remaining notes are on the crystal's structure and ground state.", "The gap in r²SCAN+rVV10 is typically 20 to 30% too narrow, by our tests."], "values": {"r²SCAN_gap_without_the_coupling_eV": 4.8, "r²SCAN_gap_with_the_coupling_eV": 4.8, "valence_top_at": "zone-boundary point k = (0, 0.5, 0.5)", "conduction_bottom_at": "zone-boundary point k = (0.5, 0, 0)", "valence_spin_splitting_meV": 0, "valence_spin_splitting_coefficient_α_eV_Å": "under 0.05", "conduction_spin_splitting_meV": 0, "conduction_spin_splitting_coefficient_α_eV_Å": "under 0.05"}, "structure": {"cell": {"a": 5.053, "b": 5.236, "c": 7.504, "alpha": 77.91, "beta": 82.51, "gamma": 77.64}, "sites": [["C", "1a", 0, 0, 0], ["C", "1a", 0.0387, 0.2408, 0.2441], ["C", "1a", 0.0949, 0.9665, 0.1882], ["C", "1a", 0.1296, 0.2009, 0.436], ["C", "1a", 0.4743, 0.549, 0.7515], ["H", "1a", 0.0512, 0.1708, 0.7405], ["H", "1a", 0.1684, 0.3622, 0.1509], ["H", "1a", 0.3159, 0.8908, 0.18], ["H", "1a", 0.2869, 0.6543, 0.8129], ["H", "1a", 0.4325, 0.4664, 0.6391], ["H", "1a", 0.5684, 0.3884, 0.8543], ["H", "1a", 0.5597, 0.9082, 0.5982], ["H", "1a", 0.6446, 0.2713, 0.3131], ["H", "1a", 0.7298, 0.7995, 0.7857], ["H", "1a", 0.8211, 0.6564, 0.6002], ["H", "1a", 0.8466, 0.7146, 0.2527], ["O", "1a", 0.1262, 0.1495, 0.8712], ["O", "1a", 0.3808, 0.1458, 0.4502], ["O", "1a", 0.7673, 0.3709, 0.2267], ["O", "1a", 0.8193, 0.8881, 0.9789], ["O", "1a", 0.9576, 0.7914, 0.3171], ["O", "1a", 0.9479, 0.2171, 0.5683], ["N", "1a", 0.6599, 0.7385, 0.6809]], "relaxed_in": "r²SCAN+rVV10", "starting_structure": "a measured one from the Crystallography Open Database"}, "ground_state": {"method": "r²SCAN+rVV10", "program": "dft", "energy_above_hull_meV_per_atom": 142, "magnetic_order": "none"}, "notes_on_the_results": {"notes": ["Without the coupling, neither edge is a threefold level that lies clear of the other bands, so no split-off energy is given.", "Spins at the valence edge: the band's two branches lie within 1 meV of each other. Near the zone-boundary point k = (0, 0.5, 0.5) they have no splitting that is linear in k, or one with a coefficient under 0.05 eV Å. The fit gives about 0.007, which is too small to be resolved here.", "Spins at the conduction edge: the band's two branches lie within 1 meV of each other. Near the zone-boundary point k = (0.5, 0, 0) they have no splitting that is linear in k, or one with a coefficient under 0.05 eV Å."]}, "run_times": {"this_property": ["r²SCAN single point (23 atoms, 60 k-points): 14 s on 4 vCPUs (AMD EPYC).", "r²SCAN single point (23 atoms, 224 k-points): 14 s on 16 vCPUs (AMD EPYC).", "r²SCAN single point with band energies, 2 runs (23 atoms, 60 k-points): 7 s (bands at 29 k-points) and 12 s (bands at 195 k-points) on 16 vCPUs (AMD EPYC).", "r²SCAN+SOC single point with band energies (23 atoms, 60 k-points, with a search for the band edges over many further k-points): 31 s on 16 vCPUs (AMD EPYC).", "Together these used 18 vCPU-minutes."]}}